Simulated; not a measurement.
{"formula": "RbCaPO4", "space_group": "P2_1/m", "property": "relaxed structure and formation energy", "method": {"name": "r²SCAN", "program": "dft", "known_error": "On oxides and halides in our tests, it missed measured formation enthalpies by 0.07 eV per atom and volumes by 1% on average. Its competing phases and elements may have used any of our builds. Put on one zero, their energies agreed within 0.13 meV per atom in nine of ten, but about one magnetic run in fifty ended in another state."}, "notes": ["A learned potential took the relaxation's first steps, and DFT finished it. No distortion of lower symmetry was looked for, except any that an order of spins or orbitals brings, so the crystal may be unstable against one.", "The hull is built from a list of measured and predicted phases of these elements, in the same method. Most of those were relaxed by a learned potential and then loosely by DFT, which in a few left the potential's cell as it was.", "A label such as O1 counts that element's sites, in the structure's order.", "The formation energy is relative to bcc Rb, fcc Ca, black P (measured enthalpies usually start from red P or else from white P, which lies higher) and O₂ molecules.", "Our list of phases has no other structure of this formula, so none was compared.", "The gap in r²SCAN is typically 20 to 30% too narrow, by our tests."], "values": {"formation_energy_eV_per_atom": -2.849, "energy_above_hull_meV_per_atom": 0, "cohesive_energy_eV_per_atom": 5.36, "band_gap_eV": 5.76, "gap_is_direct": true, "least_direct_gap_eV": 5.76, "density_g_per_cm3": 3.28, "volume_Å3_per_atom": 15.94, "magnetic_order": "none", "dimensions_of_bonding": 3, "is_polar": false, "nearest_neighbours_Å": {"P–O": 1.54, "Ca–O": 2.35, "Rb–O": 2.89}, "neighbours": {"Rb": "8 O at 2.89 to 3.15 Å", "Ca": "8 O (6 at 2.35 to 2.50 and 2 at 2.99 Å) [1 more O at 3.33 Å]", "P": "4 O (1 at 1.54 and 3 at 1.55 Å)", "O1": "1 P at 1.54 Å, 1 Ca at 2.39 Å and 3 Rb (1 at 2.98 and 2 at 2.99 Å)", "O2": "1 P at 1.55 Å, 3 Ca (1 at 2.35 and 2 at 2.99 Å) and 1 Rb at 2.89 Å", "O3": "1 P at 1.55 Å, 2 Ca at 2.35 and 2.50 Å and 2 Rb at 3.00 and 3.15 Å"}, "shortest_distances_of_other_pairs_Å": {"Ca–P": 2.92, "Rb–Ca": 3.67, "Ca–Ca": 3.68, "Rb–Rb": 3.89}, "lowest_mixture_of_other_formulas": [{"formula": "Ca3(PO4)2", "space_group": "R3", "share_of_atoms": 0.619, "formation_energy_eV_per_atom": -3.138, "structure_is_from": "the Materials Project"}, {"formula": "Rb3PO4", "space_group": "Pnma", "share_of_atoms": 0.381, "formation_energy_eV_per_atom": -2.357, "structure_is_from": "the Materials Project"}], "energy_above_that_mixture_meV_per_atom": -8}, "structure": {"cell": {"a": 5.566, "b": 5.644, "c": 7.438, "beta": 107.2}, "sites": [["Rb", "2e", 0.1965, 0.25, 0.4316], ["Ca", "2e", 0.278, 0.25, 0.9596], ["P", "2e", 0.7292, 0.25, 0.835], ["O", "2e", 0.897, 0.25, 0.7037], ["O", "2e", 0.9001, 0.25, 0.041], ["O", "4f", 0.4473, 0.5315, 0.1955]], "relaxed_in": "r²SCAN", "before_relaxation": {"source": "a calculated one from the Alexandria database", "space_group": "P2_1/m", "cell": {"a": 5.634, "b": 5.767, "c": 7.517, "beta": 106.79}, "sites": [["Rb", "2e", 0.1975, 0.25, 0.4301], ["Ca", "2e", 0.2805, 0.25, 0.9605], ["P", "2e", 0.7348, 0.25, 0.837], ["O", "2e", 0.9014, 0.25, 0.7047], ["O", "2e", 0.905, 0.25, 0.0416], ["O", "4f", 0.4414, 0.5343, 0.1922]]}}, "notes_on_the_results": {"notes": ["Through its 8 O, Ca shares edges with 4 Ca and 4 P, and corners with 2 Ca. Through its 4 O, P shares edges with 4 Ca. That count leaves out Rb.", "The relaxed crystal is itself among the listed phases, one from Alexandria.", "No moments survive from a start with parallel spins.", "The band gap is direct, at Γ."]}, "run_times": {"relaxation_and_ground_state": ["The learned potential PET-MAD, first guess at the structure, which DFT may not use (14 atoms): 12 s on 4 vCPUs (AMD EPYC).", "r²SCAN single point, 2 runs (14 atoms): 8 s (48 k-points, spin-polarised) and 10 s (180 k-points) on 4 vCPUs (Intel Xeon 6975P-C).", "r²SCAN relaxation (14 atoms, 48 k-points, 5 steps): 12 s on 4 vCPUs (Intel Xeon 6975P-C).", "r²SCAN single point with band energies, 2 runs (14 atoms, 48 k-points): 10 s (bands at 5 k-points) and 18 s (bands at 102 k-points) on 4 vCPUs (Intel Xeon 6975P-C).", "Together these used 4.7 vCPU-minutes."]}}